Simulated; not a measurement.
{"reaction": "ZnEt2(OMe2) → ZnEt2 + Me2O", "what": "Loss of OMe2 from (dimethyl ether)diethylzinc as a neutral molecule, in the gas", "ligands": {"Et": "ethyl", "OMe2": "dimethyl ether"}, "about": "Each species is calculated as one uncharged molecule in vacuum, in its lowest form found, whatever its form in a real solid, liquid or vapour. Molecules are chosen to fill series, and some have never been made.", "series": ["Loss of L from ZnEt2L as a neutral molecule, in the gas", "Loss of OMe2 from Zn(OMe2)Z2 as a neutral molecule, in the gas"], "method": {"program": "The DFT code, in Gaussian basis sets, with all electrons and scalar relativity (X2C).", "structures": "Shapes, conformers and spins were searched with the learned potential OrbMol-v2. The lowest few of each spin were then relaxed in PBE0-D3(BJ), which also gave the harmonic vibrations. That used x2c-TZVPPall on C and H, and the energies' basis on other atoms.", "energies": "Single points on those structures, each with a search for lower electronic states, in x2c-TZVPPall (quadruple zeta from K on) with added diffuse functions, and with no counterpoise correction. Open shells are unrestricted, and so is a singlet where that lowers it. Each species has the spin that is lowest in ωB97M-V, which is the main method. ωB97M(2) is a double hybrid.", "CCSD(T)": "On restricted Hartree–Fock orbitals, in x2c-TZVPPall, plus MP2's change on going to x2c-QZVPPall with added diffuse functions. Hf to Hg instead have cc-pwCVTZ-PP and cc-pwCVQZ-PP, with core potentials. The valence is correlated, with any shells just under it, and the rest is frozen. It isn't extrapolated to a complete basis.", "thermal_terms": "An ideal gas at 1 bar, of rigid rotors with PBE0-D3(BJ)'s unscaled harmonic vibrations. The entropy of modes under about 100 cm⁻¹ is damped by Grimme's formula. Only one conformer counts, so entropies and free energies of floppy molecules are rough. All the methods share these terms, and the spin–orbit shift.", "charges_and_bond_orders": "Intrinsic charges and spin populations come from the DFT code's own form of intrinsic atomic orbitals, and bond orders are Wiberg–Mayer indices in similar orbitals.", "spin_orbit_coupling": "Only degenerate radicals' first-order lowering is counted, from their PBE0 orbitals, or for a free atom from the DFT code's built-in PBE atom."}, "check_against_measurements": "This reaction counts as unchecked, as the check had too few cases like it. On 25 measured binding enthalpies of neutral ligands (mostly CO on transition metals, and amines and ethers on group 13), ωB97M-V is off by a mean of 13 kJ/mol (12%), and misses the marks that were set beforehand.", "check_of_the_search": "Of 139 random reactions that were searched again, with 2.5 times the effort and other random starts, 0 of 263 species and 2 of 32 saddles came out over 4 kJ/mol lower. The largest fall in a barrier was 41 kJ/mol (13%). The reaction enthalpies moved by a mean of 0.1 kJ/mol (0.04%). That leaves out 1 whose repeat hadn't ended.", "products_less_reactants": {"enthalpy_at_298_K_kJ_per_mol": {"ωB97M-V": 28.2, "PBE0-D3(BJ)": 24.0, "r²SCAN-D4": 26.8, "ωB97M(2)": 28.6, "CCSD(T)": 32.1}, "agreement": "The 5 values agree on its sign. They span 8 kJ/mol, or 29% of ωB97M-V's.", "its_parts_kJ_per_mol": {"ωB97M-V electronic energy": 33.8, "spin–orbit shift": 0.0, "PBE0-D3(BJ) zero-point energy": -3.9, "heating to 298 K": -1.6}, "PBE0-D3(BJ)_entropy_at_298_K_J_per_mol_K": 154, "ωB97M-V_Gibbs_energy_at_1_bar_kJ_per_mol": {"298 K": -18, "500 K": -51, "700 K": -84}, "D3(BJ)_dispersion's_part_of_PBE0's_value_kJ_per_mol": 14.6}, "the_broken_bond_in_PBE0-D3(BJ)": {"ligand": "OMe2", "binds": "not bonded to the centre", "distances_Å": {"Zn–O": 2.468}, "bond_order": 0.04, "ligand's_intrinsic_charge_e": 0.01, "ligand's_Bader_charge_e": 0.01, "electronic_energy_to_part_the_unrelaxed_fragments_kJ_per_mol": 34, "their_relaxation_afterwards_kJ_per_mol": {"the rest": -4, "the ligand": 0}}, "ceilings_on_the_rate": {"method": "A rough ceiling, as no path was searched: the equilibrium constant, times the rate at which the two products would rejoin if every collision of hard spheres 5 Å across did so, and at most kT/h. A barrier to rejoining, a change of spin or the need to line up makes the real rate lower, perhaps by powers of ten. It's the forward rate alone, in the high-pressure limit, so a small molecule at a reactor's pressure can be far slower, and a surface far faster. The rates aren't checked against measurements, and an error of 10 kJ/mol changes one 8-fold at 300 °C. The methods share their entropies, whose error can be tenfold too, and isn't in the spread.", "200 °C": "In every method it's at the cap that kT/h sets, 10^13.0 per s, so the energies don't limit it.", "300 °C": "In every method it's at the cap that kT/h sets, 10^13.1 per s, so the energies don't limit it.", "400 °C": "In every method it's at the cap that kT/h sets, 10^13.1 per s, so the energies don't limit it."}, "species": [{"species": "ZnEt2(OMe2)", "name": "(dimethyl ether)diethylzinc", "formula": "C6H16OZn", "spin": "singlet", "starts_relaxed": {"by the learned potential": 48, "by DFT, until clearly higher": 5}, "in_PBE0-D3(BJ)": {"bonds_to_the_centre": [{"ligand": "Et", "count": 2, "distances_Å": {"Zn–C": 1.953}, "bond_order": 0.53, "relaxed_force_constant_N_per_m": 206, "ligand's_intrinsic_charge_e": -0.6}, {"ligand": "OMe2", "count": 1, "binds": "not bonded to the centre", "distances_Å": {"Zn–O": 2.468}, "bond_order": 0.04, "ligand's_intrinsic_charge_e": 0.01}], "angles_degrees": {"C–Zn–C": [169]}, "centre's_charge_e": {"intrinsic": 1.18, "Bader": 0.85}, "dipole_moment_D": 2.57, "highest_filled_level_eV": -6.14, "orbital_gap_eV": 5.84, "zero_point_energy_kJ_per_mol": 551.4, "entropy_at_298_K_J_per_mol_K": 487, "strongest_harmonic_infrared_bands_[cm⁻¹,km/mol]": [[1213, 92], [3008, 108], [3019, 197], [3061, 102], [3098, 108]], "atoms_Å": "Zn 0.000 0.000 0.000; C -0.684 -2.267 1.742; C -0.340 -0.778 1.758; H -0.837 -2.673 2.747; H -1.600 -2.463 1.178; H 0.103 -2.864 1.272; H -1.154 -0.219 2.232; H 0.533 -0.604 2.399; C 1.294 1.832 -1.901; C 0.034 0.996 -1.679; H 1.286 2.356 -2.863; H 2.201 1.222 -1.877; H 1.412 2.595 -1.127; H -0.100 0.295 -2.512; H -0.847 1.645 -1.713; C 2.392 -1.704 -1.819; O 1.966 -1.402 -0.513; C 2.785 -1.985 0.470; H 1.713 -1.209 -2.509; H 2.369 -2.785 -1.997; H 3.411 -1.339 -1.993; H 2.790 -3.078 0.378; H 2.379 -1.710 1.441; H 3.815 -1.619 0.388"}}, {"species": "ZnEt2", "name": "diethylzinc (DEZ)", "formula": "C4H10Zn", "spin": "singlet", "starts_relaxed": {"by the learned potential": 32, "by DFT, until clearly higher": 2}, "in_PBE0-D3(BJ)": {"bonds_to_the_centre": [{"ligand": "Et", "count": 2, "distances_Å": {"Zn–C": 1.941}, "bond_order": 0.54, "relaxed_force_constant_N_per_m": 216, "ligand's_intrinsic_charge_e": -0.57}], "angles_degrees": {"C–Zn–C": [179]}, "centre's_charge_e": {"intrinsic": 1.14, "Bader": 0.8}, "dipole_moment_D": 0.19, "highest_filled_level_eV": -6.54, "orbital_gap_eV": 6.18, "zero_point_energy_kJ_per_mol": 337.9, "entropy_at_298_K_J_per_mol_K": 377, "strongest_harmonic_infrared_bands_[cm⁻¹,km/mol]": [[576, 42], [637, 30], [3025, 164], [3084, 71], [3103, 85]], "atoms_Å": "Zn 0.000 0.000 0.000; C -0.057 -0.096 -2.931; C 0.087 0.854 -1.741; H -0.003 0.433 -3.888; H 0.727 -0.857 -2.943; H -1.013 -0.626 -2.916; H -0.689 1.626 -1.784; H 1.038 1.394 -1.808; C -1.222 -1.904 1.866; C -0.102 -0.873 1.731; H -1.123 -2.713 1.138; H -1.236 -2.369 2.857; H -2.208 -1.458 1.711; H -0.213 -0.099 2.498; H 0.866 -1.345 1.932"}}, {"species": "Me2O", "name": "dimethyl ether", "formula": "C2H6O", "smiles": "COC", "spin": "singlet"}], "notes_on_the_results": {"remarks": ["In the lowest form found, OMe2 is only loosely held, over 1.3 times the sum of the covalent radii from the centre."]}, "run_times": ["search over shapes, conformers and spins, with the learned potential OrbMol-v2, 3 runs (9 to 24 atoms): 13 to 267 s each on 4 vCPUs (AMD EPYC).", "PBE0-D3(BJ) relaxations and vibrations, in the DFT code (24 atoms): 470 s on 8 vCPUs (AMD EPYC).", "single points in four functionals, with PBE0's charges and bond orders, in the DFT code (24 atoms): 188 s on 8 vCPUs (AMD EPYC).", "PBE0-D3(BJ) relaxations and vibrations, in the DFT code, 2 runs (9 to 15 atoms): 11 to 100 s each on 4 vCPUs (AMD EPYC).", "single points in four functionals, with PBE0's charges and bond orders, in the DFT code, 2 runs (9 to 15 atoms): 22 to 84 s each on 4 vCPUs (AMD EPYC).", "CCSD(T) in a triple-zeta basis, and MP2 in a quadruple-zeta one, in the DFT code (24 atoms): 23 s on one H200.", "CCSD(T) in a triple-zeta basis, and MP2 in a quadruple-zeta one, in the DFT code (15 atoms): 62 s on 16 vCPUs (AMD EPYC).", "CCSD(T) in a triple-zeta basis, and MP2 in a quadruple-zeta one, in the DFT code (9 atoms): 9 s on 8 vCPUs (AMD EPYC).", "PBE0-D3(BJ) single points of the two unrelaxed fragments, in the DFT code (15 atoms): 11 s on 8 vCPUs (AMD EPYC)."]}